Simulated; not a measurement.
{"formula": "Cr3PtN", "space_group": "P-4m2", "property": "magnetic moments under pressure", "method": {"name": "r²SCAN, from cells of slightly less and more volume with the shape and atoms relaxed, at 0 K", "program": "dft", "known_error": "In our tests of r²SCAN on three strongly magnetic metals, the net moment's fall with pressure was within 12% of the measured one in two of them, but three times too small in YFe₂, and in 29 crystals whose d ln m/d ln V was 1 or more, another meta-GGA found no magnetic order in half, and typically differed by a factor of two in the rest."}, "notes": ["r²SCAN can give V, Cr or Mn moments that are too large, or that the real metal lacks, and may then make it far too soft. In one test, on ten metals in which a third or more of the atoms were of those elements and had at least 1 μB, three bulk moduli were 24 to 43% below the measured ones, and the rest within 18%.", "The values leave out spin–orbit coupling.", "The remaining notes are on the crystal's structure and ground state.", "A non-collinear magnetic order, of which none was calculated, may be lower.", "r²SCAN can give a metal moments that are too large, or that the real one lacks, and can choose the wrong order.", "r²SCAN puts the magnetic metals Cr, Fe and Co too low in energy beside many of their compounds, so this crystal's energy above the hull may be too high."], "structure": {"cell": {"a": 3.926, "c": 4.015}, "sites": [["Cr", "1a", 0, 0, 0], ["Cr", "2g", 0, 0.5, 0.473], ["Pt", "1b", 0.5, 0.5, 0], ["N", "1d", 0, 0, 0.5]], "relaxed_in": "r²SCAN", "starting_structure": "a calculated one from the Materials Project"}, "values": {"log_moment_slope_with_log_volume": 1.08, "hydrostatic_bulk_modulus_GPa": 165}, "ground_state": {"method": "r²SCAN", "program": "dft", "energy_above_hull_meV_per_atom": 18, "magnetic_order": "antiferromagnetic"}, "notes_on_the_results": {"notes": ["With 2% less and more volume (steps of 0.02 in ln V), and the shape and atoms relaxed, in the same magnetic order, the pressure changes by +3.45 and −3.16 GPa, which is a bulk modulus of 165 GPa. Each 1% of volume changes a by 0.33% and c by 0.35%.", "The integral of the spin density's size, which is 1.84 μB per atom, changes by −2.23% when squeezed and by +2.11% when stretched, so d ln m/d ln V is 1.08.", "The remaining notes are on the crystal's structure and ground state.", "The crystal's relaxation began in space group Pm-3m with 5 atoms in the primitive cell, and didn't keep that symmetry."]}, "run_times": {"this_property": ["r²SCAN relaxation in a fixed cell, 5 runs (10 atoms, 726 k-points, spin-polarised, 2 steps): 16 to 19 s each on 16 vCPUs (AMD EPYC), summing to 85 s."]}}